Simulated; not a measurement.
{"formula": "Ca2Y3Pt2", "space_group": "C2/m", "property": "orbital make-up of the electronic states", "method": {"name": "r²SCAN, with Löwdin's projections of the states", "program": "our DFT code", "known_error": "In our tests on 61 crystals, our DFT code and VASP agreed within 0.05 eV on a centre and 1 point on a share nine times in ten, but another choice of orbitals often changes a share by 10 to 60% of itself, and typically moves a centre by 0.1 eV, or by 0.3 for an early metal's d and 0.7 for a metal's p."}, "notes": ["Our DFT code projects the states on free atoms' orbitals, made orthogonal by Löwdin's method, and our own script averages over energy, so counts and shares are approximate.", "A shell's centre is the mean energy of the middle 80% of its filled states, over all its element's atoms, and its marks are the means around their 10% and 90% points. Its count includes its share of the bonds, so a formally empty shell has one too.", "Energies are from the Fermi level, and states are counted down to −12 eV, or −17 for Y 4d. A shell may have gaps between its marks, so its centre is a mean and needn't be a level. Weight in a distant band can pull a mark far out, and the centre too.", "Densities of states are of both spins, and are converged to about 5%, except beside narrow peaks and in dips. Those at the Fermi level are averaged over about 0.1 eV, so beside a steep edge they take in its tail.", "The rest of the states lies in shells that aren't named, such as most elements' outer s, or in no orbital, as between the atoms. Most metals' empty p shells aren't projected on, so their neighbours' counts and shares take in part of that weight.", "The empty d shell of Ca is projected on for the shares, and not for the counts.", "The d shells of Ca and Y are wide enough to take in part of the neighbours' states, so their weight in the filled states and at the Fermi level can be too high.", "These states are calculated without spin–orbit coupling, which would split Pt 5d."], "values": {"filled_shells": {"Y 4d": {"electrons_per_atom": 2.1, "centre_eV": -1.91, "lower_mark_eV": -4.1, "upper_mark_eV": -0.2}, "Pt 5d": {"electrons_per_atom": 9.1, "centre_eV": -3.64, "lower_mark_eV": -4.1, "upper_mark_eV": -3.1}}, "states_at_the_fermi_level_per_eV_per_atom": 0.58, "mean_states_per_eV_per_atom_in_ranges_from_the_fermi_level": {"−1.5 to 0 eV": 0.57, "−0.3 to 0 eV": 0.73, "0 to 0.3 eV": 0.73, "0 to 1.5 eV": 1.04}, "shares_at_the_fermi_level_percent": {"Y 4d": 57, "Ca 3d": 16, "Pt 5d": 4, "the rest": 23}, "states_at_the_fermi_level_per_eV_per_atom_of_its_element": {"Ca 3d": 0.32, "Y 4d": 0.77, "Pt 5d": 0.087}}, "structure": {"cell": {"a": 12.688, "b": 3.875, "c": 9.205, "beta": 118.94}, "sites": [["Ca", "4i", 0.3317, 0, 0.1957], ["Y", "2a", 0, 0, 0], ["Y", "4i", 0.1198, 0, 0.4361], ["Pt", "4i", 0.3356, 0, 0.7546]], "relaxed_in": "r²SCAN", "starting_structure": "a calculated one from the Alexandria database"}, "ground_state": {"method": "r²SCAN", "program": "our DFT code", "energy_above_hull_meV_per_atom": 32, "magnetic_order": "none"}, "notes_on_the_results": {"notes": ["Within 1.5 eV of the Fermi level the density of states, per eV and atom and averaged over about 0.1 eV, is highest (1.44) at the upper end of that range. Within 1.5 eV of the Fermi level it is lowest (0.41) at −1.20 eV."]}, "run_times": {"this_property": ["Our DFT code, r²SCAN single point with density of states, 2 runs (7 atoms, 10×10×10 k-mesh, 19×19×19 k-mesh for the density of states): 96 s each on 16 vCPUs (AMD EPYC).", "Of these, the runs added for the analysis of the shells (methods run: r²SCAN) used 26 vCPU-minutes.", "Of these, the runs added for the analysis of the Fermi level (methods run: r²SCAN) used 26 vCPU-minutes.", "A calculation may also rest on runs that weren't added for it."]}}